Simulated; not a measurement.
{"formula": "TaCo2", "space_group": "Fd-3m", "property": "relaxed structure and ground state", "method": {"name": "r²SCAN", "program": "VASP 6.6.1", "in_general": "The crystal is relaxed with density functional theory in VASP, a plane-wave PAW code, using r²SCAN, a meta-GGA functional, with spin. DFT starts from a learned potential's guess (PET-MAD or PET-OMat) where that lies near the starting structure, and from the starting structure too where the guess goes far. A few collinear magnetic orders are tried wherever a moment survives, and the relaxation keeps the starting symmetry unless such an order lowers it. All this is at 0 K, for perfectly ordered crystals, without zero-point energy, spin–orbit coupling, a Hubbard U or long-range dispersion forces. VASP gives the energies, forces and stresses, and our own optimiser moves the atoms and the cell, with the stress corrected for the finite cutoff.", "caveats": ["In our tests r²SCAN made most magnetic metals' net moments too large, a few by over half. A weak moment can be several times too large, and even a large one may not be real.", "r²SCAN puts the magnetic metals Cr, Fe and Co too low in energy beside many of their compounds, so one that has been made can seem unstable, most of all where that element is among its competing phases. In our tests, the formation energies of CoSb, Co₂P, Zr₂Co, HfCo₂, FeGe, FeSi and Cr₃Si lay about 0.1 to 0.2 eV per atom above measured ones, but those of Pt's alloys with Cr or Fe (CrPt₃, FePt, FePt₃ and Fe₃Pt) lay about as far below."]}, "notes": ["r²SCAN puts the magnetic metals Cr, Fe and Co too low in energy beside many of their compounds, so one that has been made can seem unstable, most of all where that element is among its competing phases. In our tests, the formation energies of CoSb, Co₂P, Zr₂Co, HfCo₂, FeGe, FeSi and Cr₃Si lay about 0.1 to 0.2 eV per atom above measured ones, but those of Pt's alloys with Cr or Fe (CrPt₃, FePt, FePt₃ and Fe₃Pt) lay about as far below.", "In our tests r²SCAN made most magnetic metals' net moments too large, a few by over half. A weak moment can be several times too large, and even a large one may not be real."], "values": {"volume_Å3_per_atom": 12.82, "density_g_per_cm3": 12.91, "formation_energy_eV_per_atom": -0.104, "cohesive_energy_eV_per_atom": 5.87, "band_gap_eV": 0.0, "magnetic_order": "ferromagnetic", "net_spin_moment_μB_per_formula_unit": 3.12, "largest_atomic_spin_moment_μB": 1.51}, "structure": {"origin_choice": 2, "cell": {"a": 6.75}, "sites": [["Ta", "8a", 0.125, 0.125, 0.125], ["Co", "16d", 0.5, 0.5, 0.5]], "relaxed_in": "r²SCAN", "starting_structure": "a measured one from the Crystallography Open Database", "before_relaxation": {"space_group": "Fd-3m", "origin_choice": 2, "cell": {"a": 6.71}, "sites": [["Ta", "8a", 0.125, 0.125, 0.125], ["Co", "16d", 0.5, 0.5, 0.5]]}}, "measured": ["Measured at an unlisted temperature: a = 6.710 Å (Dopovidi Akademii Nauk Ukrains'koi RSR, Seriya A: Fiziko-Tekhnichni ta Matematichni Nauki, page 852, 1971; COD 1525074). The relaxed volume is 1.8% larger."], "notes_on_the_results": {"notes": ["Relaxed TaCo₂: space group Fd-3m, 6 atoms in the primitive cell, 12.82 Å³ per atom, 12.91 g/cm³", "Neighbours: Ta has 12 Co at 2.80 Å and 4 Ta at 2.92 Å. Co has 6 Co at 2.39 Å and 6 Ta at 2.80 Å [icosahedron].", "Formation energy: −0.104 eV per atom, from bcc Ta (space group Im-3m) and ferromagnetic fcc Co (space group Fm-3m, lower in r²SCAN than its usual form).", "Cohesive energy: 5.87 eV per atom, from free atoms. The elements' own are Ta 7.90, Co 4.70. These all leave out spin–orbit coupling, which usually lowers a free atom's energy more than a bound one's, and so would probably lower the crystal's cohesive energy by up to about 0.21 eV per atom.", "Magnetism: ferromagnetic, with a net moment of 3.12 μB per formula unit (μ₀M = 0.946 T). The moments within atomic spheres, whose radii are about 0.4 of each atom's shortest bond and so grow with it, are Ta 0.22, Co 1.51 μB.", "This is the lowest state found from six collinear starts. On the structure relaxed from parallel spins, rougher runs with fewer k-points give the states these energies in meV per Co, by the share of Co–Co pairs that are opposed: parallel, 0; 1/4 at 2.39 Å and half at 4.13 Å, +64; 2/3 at 2.39 Å and 2/3 at 4.13 Å (1.2 μB on Co), +71; 2/3 at 2.39 Å and 1/3 at 4.13 Å, +75. With each relaxed and with the full k-points, the best other state lies 35 meV per Co higher. The list leaves out further states, from +93 up.", "Band gap (r²SCAN): none, so it is a metal. The density of states at the Fermi level, averaged over about 0.1 eV, is 0.69 per eV per atom. Its spin polarisation is 31%, in favour of the majority spin."]}, "run_times": {"this_calculation": ["VASP, r²SCAN single point, 9 runs: from 1.7 min (6 atoms, 7×7×7 k-mesh, light settings) to 2.9 h (12 atoms, 216 k-points, spin-polarised, light settings) on 4 vCPUs (AMD EPYC), summing to 4.6 h.", "VASP, r²SCAN single point, 3 runs (spin-polarised): from 6.8 min (6 atoms, 600 k-points) to 11 min (12 atoms, 338 k-points) on 16 vCPUs, summing to 26 min.", "The learned potential PET-OMat, finite-difference Hessian to precondition DFT's relaxation, 3 runs: from 8 s (6 atoms) to 13 s (12 atoms) on 4 vCPUs, summing to 34 s.", "VASP, r²SCAN relaxation, 3 runs (spin-polarised): from 6.7 min (6 atoms, 7×7×7 k-mesh, 4 steps) to 1.7 h (12 atoms, 196 k-points, 5 steps) on 16 vCPUs, summing to 2.1 h.", "VASP, r²SCAN single point with band energies (6 atoms, 9×9×9 k-mesh, bands at 68 k-points, spin-polarised): 5.9 min on 16 vCPUs (AMD EPYC).", "Together these used 60 vCPU-hours."]}}